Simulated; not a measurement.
{"formula": "Li2Ti6O13", "space_group": "C2/m", "property": "point defect", "of": {"defect": "Li vacancy"}, "method": {"name": "HSE06 supercell at one k-point, with the atoms held where r²SCAN left them after a search in PBEsol, and corrected for its size", "program": "VASP 6.6.1, with our DFT code for the band gap and the permittivities, and pydefect 0.10.1 for the correction"}, "notes": ["Charges from +3 to −1 were calculated, in a supercell of 63 atoms whose images lie 9.5 Å apart. There, at one mean-value k-point, away from Γ, VASP relaxed 13 defect structures with PBEsol, and then, with r²SCAN, the best at each charge that the defect held. A relaxation stops, often at its first step in the second functional, once it is predicted to gain under 4 meV more in the first or 8 meV in the second, and that gain is counted. One that runs out of steps may have up to 50 meV left. The size correction (after Kumagai and Oba) uses a static permittivity of 15 to 43 by axis.", "Only the nearest neighbours are listed, so longer bonds may be left out.", "In such a compound of Ti, HSE06's gap may be too wide as well as too narrow, and the levels' depths err with it.", "The remaining notes are on the crystal's structure and ground state.", "In a wide-gap oxide of Ti, V, Nb, Ta, Mo or W, the gap in r²SCAN is typically 0 to 15% below the measured edge of absorption, by our tests."], "caution": "Some of these results are doubtful; see the notes after them.", "structure": {"cell": {"a": 15.377, "b": 3.743, "c": 9.163, "beta": 99.5}, "sites": [["Li", "4i", 0.049, 0, 0.7527], ["Ti", "4i", 0.115, 0, 0.0939], ["Ti", "4i", 0.167, 0, 0.4354], ["Ti", "4i", 0.2295, 0, 0.7711], ["O", "2a", 0, 0, 0], ["O", "4i", 0.0736, 0, 0.2879], ["O", "4i", 0.1292, 0, 0.6129], ["O", "4i", 0.1584, 0, 0.9049], ["O", "4i", 0.2389, 0, 0.2432], ["O", "4i", 0.2958, 0, 0.5725], ["O", "4i", 0.3531, 0, 0.8878]], "relaxed_in": "r²SCAN", "starting_structure": "a measured one from the Crystallography Open Database"}, "values": {"host_band_gap_eV": 4.63, "stable_charges": null, "transition_levels": [{"charges": "+2/-1", "above_valence_band_eV": null, "below_conduction_band_eV": null}]}, "ground_state": {"method": "r²SCAN", "program": "our DFT code", "energy_above_hull_meV_per_atom": 27, "magnetic_order": "none"}, "notes_on_the_results": {"notes": ["VASP then ran HSE06 on five of the defect's structures and on the perfect cell, with the atoms held. Those are the states that were stable in r²SCAN or might become so, and the hybrid hasn't tested any other charge. The valence-band top is the perfect cell's highest level, moved by r²SCAN's step from its k-point to the true top, and the gap of 4.6 eV is HSE06's by our DFT code.", "The study in r²SCAN has these doubts. The closed shell at a charge of +1 came out unstable beside a stable open one, from whose structure it wasn't started. So a lower form or spin of it may have been missed, and its energy and levels aren't settled. With the Fermi level at the valence-band top, Ti on Li's site and a distant vacancy of Ti together cost 3.6 eV less, so there this vacancy may turn into such a pair. The hybrid ran only on its structures, so a level beside a charge of +1 isn't settled here either.", "As the Fermi level rises through the gap, the defect's charge seems to go from +2 to −1. (+2/−1) isn't settled, and came out 1.34 eV above the valence-band top and 3.29 eV below the conduction-band bottom. It takes more than one electron at once (negative U), and there the charge +1 lies 0.33 eV higher and 0 lies 0.49 eV higher.", "Counting from the valence-band top, the study from r²SCAN's energies, in the same gap, has (+2/−1) at 1.16 eV. Not all of that study's levels are settled.", "At a charge of −1, its 3 nearest O (at first 1.86 to 2.00 Å away) move about 0.1 Å outwards. At a charge of +2, with one unpaired electron and 94% of the atoms' spin on two O, one O atom nearby moves 1.3 Å towards the site, and then has 1 O at 1.31 Å.", "At a charge of 0, HSE06 leaves a force of 1.4 eV/Å, net of any in the perfect cell, on an atom of a localised state that misses being stable by 0.49 eV, so that state might gain up to some tenths of an eV by relaxing."], "on_the_method": {"known_error": "This sort of defect wasn't checked systematically, but donors' levels deeper than 0.1 eV were 0.3 eV from measured ones on average, and anion vacancies' 0.5 eV."}}, "run_times": {"this_property": ["Our DFT code, r²SCAN single point (21 atoms, 36 k-points): 12 s on 4 vCPUs (Intel Xeon).", "Our DFT code, HSE06 single point with band energies (21 atoms, 25 k-points, bands at 5 k-points): 92 s on 16 vCPUs (Intel Xeon).", "Our DFT code, r²SCAN single point with band energies (21 atoms, 80 k-points, bands at 4 k-points): 22 s on 4 vCPUs (Intel Xeon).", "Our DFT code, r²SCAN DFPT Γ-point phonons, permittivity and Born charges with their ground state (21 atoms, 36 k-points, further k-points of its own for the field's response): 48 s on 16 vCPUs (AMD EPYC).", "pydefect, finite-size charge corrections, 25 runs: 2 to 4 s each on 4 vCPUs, summing to 72 s.", "Its runs, timed or not, include those on the perfect crystal, and the semilocal search for the defect's structures."]}}